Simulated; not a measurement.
{"formula": "Cs2Pb2Ti2O7", "space_group": "P-3m1", "property": "refractive index and optical absorption", "method": {"name": "r²SCAN with spin–orbit coupling, by independent particles, with the shift that would give HSE06's gap without the coupling, and without excitons, local fields or phonons", "program": "dft", "known_error": "In our tests it missed 15 measured gaps of compounds of Tl, Pb or Bi by 0.4 eV on average, mostly too low, and eight refractive indices were 4% too high."}, "notes": ["Each transition is smeared by 0.1 eV, which limits how well an onset is placed.", "The onsets share the error of HSE06's gap. In our tests on 35 oxides of early transition metals to which it gave over 4 eV, HSE06's gap was always wider than the measured one, mostly an edge of absorption, by 1.0 eV on average.", "The remaining notes are on the crystal's structure and ground state.", "In a wide-gap oxide of Ti, V, Nb, Ta, Mo or W, the gap in r²SCAN is typically 0 to 15% below the measured edge of absorption, by our tests.", "With spin–orbit coupling a gap in r²SCAN is usually too narrow, so it needn't be nearer the real one than the gap without."], "values": {"refractive_index_at_long_wavelengths": 1.92, "electronic_permittivity": 3.7, "refractive_index_at_589_nm": 1.98, "refractive_index_at_589_nm_by_polarisation": {"across c": 2.02, "along c": 1.91}, "birefringence_at_long_wavelengths": 0.092, "birefringence_at_589_nm": 0.11, "abbe_number": 22, "onset_of_direct_absorption_at_1_per_μm_eV": 4.38, "onset_above_band_gap_eV": 0.15, "onset_of_direct_absorption_at_10_per_μm_eV": 4.59, "direct_absorption_at_589_nm_per_μm": 0, "efficiency_of_an_ideal_solar_cell_0.5_μm_thick_by_direct_absorption_percent": 0.0}, "structure": {"cell": {"a": 6.086, "c": 8.642}, "sites": [["Cs", "2d", "1/3", "2/3", 0.4082], ["Pb", "2d", "1/3", "2/3", 0.8685], ["Ti", "2c", 0, 0, 0.2132], ["O", "1a", 0, 0, 0], ["O", "6i", 0.163, 0.837, 0.7208]], "relaxed_in": "r²SCAN", "starting_structure": "a guess, made by putting other elements into another crystal's structure, and relaxing or resizing it with learned potentials"}, "ground_state": {"method": "r²SCAN", "program": "dft", "energy_above_hull_meV_per_atom": 0, "magnetic_order": "none"}, "notes_on_the_results": {"notes": ["Every transition is moved up by 0.70 eV, which without the coupling would make the least direct gap 4.70 eV, as in HSE06. The coupling narrows r²SCAN's least direct gap by 0.32 eV, to 3.67 eV, which the shift makes 4.38 eV. It narrows r²SCAN's band gap by 0.19 eV, and the same change turns the 4.42 eV in HSE06 into 4.23 eV.", "Some polarisation reaches 1 per μm at 4.38 eV, and at 4.66 eV all of them do, a spread of 0.28 eV. By axis, it is first reached at 4.38 eV across c and 4.66 eV along c.", "Up to 11 eV, the mean ε₂, smoothed by 0.1 eV, has peaks of 3.4 at 4.9 eV, 5.6 at 7.3 eV, 4.9 at 8.0 eV and 3.5 at 9.5 eV.", "Without the coupling, by the same functional and shift, absorption would reach 1 per μm at 4.70 eV, which is 0.28 eV above its band gap of 4.42 eV; the spread between polarisations would be 0.18 eV; the index at 589 nm would be 1.97; the Abbe number would be 23.6; a film's efficiency would be 0.0%."]}, "run_times": {"this_property": ["HSE06 single point with band energies (13 atoms, 18 k-points, bands at 3 k-points): 14 s on 16 vCPUs (AMD EPYC).", "r²SCAN+SOC single point with band energies (13 atoms, 36 k-points, with a search for the band edges over many further k-points): 11 s on 16 vCPUs (AMD EPYC).", "r²SCAN+SOC single point with independent-particle optics (13 atoms, 72 k-points, 4,608-point k-mesh for the optics, 238 bands): 9.7 min on 16 vCPUs (AMD EPYC).", "r²SCAN single point with independent-particle optics (13 atoms, 72 k-points, 4,608-point k-mesh for the optics, 119 bands): 63 s on 16 vCPUs (AMD EPYC).", "r²SCAN single point with independent-particle optics (13 atoms, 72 k-points, 119 bands, k·p interpolation between the k-points): 36 s on 4 vCPUs (AMD EPYC).", "Together these used 3.0 vCPU-hours."]}}